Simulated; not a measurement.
{"formula": "TiNbB4", "space_group": "Immm", "property": "relaxed structure and formation energy", "method": {"name": "r²SCAN", "program": "dft", "known_error": "On alloys and other crystals with few anions or none in our tests, it missed measured formation enthalpies by 0.05 eV per atom and volumes by 1.5% on average. Its competing phases and elements may have used any of our builds. Put on one zero, their energies agreed within 0.13 meV per atom in nine of ten, but about one magnetic run in fifty ended in another state."}, "notes": ["A learned potential took the relaxation's first steps, and DFT finished it. No distortion of lower symmetry was looked for, except any that an order of spins or orbitals brings, so the crystal may be unstable against one.", "The hull is built from a list of measured and predicted phases of these elements, in the same method. Most of those were relaxed by a learned potential and then loosely by DFT, which in a few left the potential's cell as it was.", "In our tests the cohesive energies of 22 transition metals missed by 0.4 eV per atom on average, and a compound carries its elements' errors in proportion.", "The states at the Fermi level are averaged over about 0.1 eV.", "The formation energy is relative to ω-Ti (lower in r²SCAN than its usual form), bcc Nb and α-rhombohedral B."], "values": {"formation_energy_eV_per_atom": -0.951, "energy_above_hull_meV_per_atom": 0, "cohesive_energy_eV_per_atom": 6.93, "band_gap_eV": 0.0, "states_at_fermi_level_per_eV_per_atom": 0.24, "unenhanced_sommerfeld_coefficient_mJ_per_K2_per_mol_of_atoms": 0.56, "density_g_per_cm3": 5.73, "volume_Å3_per_atom": 8.88, "magnetic_order": "none", "dimensions_of_bonding": 3, "is_polar": false, "nearest_neighbours_Å": {"B–B": 1.77, "Nb–B": 2.4, "Ti–B": 2.4}, "neighbours": {"Ti": "12 B (8 at 2.40 and 4 at 2.42 Å), 6 Nb (4 at 3.07 and 2 at 3.27 Å) and 2 Ti at 3.07 Å", "Nb": "12 B (4 at 2.40 and 8 at 2.42 Å), 6 Ti (4 at 3.07 and 2 at 3.27 Å) and 2 Nb at 3.07 Å", "B": "3 B at 1.77 Å, 3 Ti (2 at 2.40 and 1 at 2.42 Å) and 3 Nb (1 at 2.40 and 2 at 2.42 Å)"}, "lowest_mixture_of_other_formulas": [{"formula": "Ti2NbB6", "space_group": "P6/mmm", "share_of_atoms": 0.75, "formation_energy_eV_per_atom": -1.011, "structure_is_from": "Alexandria"}, {"formula": "Nb5B12", "space_group": "R-3m", "share_of_atoms": 0.157, "formation_energy_eV_per_atom": -0.719, "structure_is_from": "our own calculations"}, {"formula": "Nb2B3", "space_group": "Cmcm", "share_of_atoms": 0.093, "formation_energy_eV_per_atom": -0.819, "structure_is_from": "the Materials Project"}], "energy_above_that_mixture_meV_per_atom": -3}, "structure": {"cell": {"a": 3.068, "b": 5.312, "c": 6.541}, "sites": [["Ti", "2a", 0, 0, 0], ["Nb", "2c", 0.5, 0.5, 0], ["B", "8l", 0, 0.3336, 0.2523]], "relaxed_in": "r²SCAN", "before_relaxation": {"source": "a calculated one from the Alexandria database", "space_group": "Immm", "cell": {"a": 3.077, "b": 5.332, "c": 6.577}, "sites": [["Ti", "2a", 0, 0, 0], ["Nb", "2c", 0.5, 0.5, 0], ["B", "8l", 0, 0.3338, 0.2529]]}}, "notes_on_the_results": {"notes": ["Another structure of this formula, one from the Materials Project in space group P6/mmm, is level with the crystal, and has nearly the same volume.", "The relaxed crystal is itself among the listed phases, one built by analogy with a form of HfNbB₄.", "No lower state came from starting with parallel or opposed spins."]}, "run_times": {"relaxation_and_ground_state": ["The learned potential PET-MAD, first guess at the structure, which DFT may not use (6 atoms): 12 s on 4 vCPUs (Intel Xeon).", "r²SCAN single point, 8 runs: from 5 s (6 atoms, 192 k-points, spin-polarised) to 12 s (12 atoms, 288 k-points, spin-polarised, light settings) on 4 vCPUs (AMD EPYC), summing to 61 s.", "r²SCAN single point, 3 runs (12 atoms, spin-polarised, light settings): from 8 s (384 k-points) to 9 s (288 k-points) on 16 vCPUs (AMD EPYC), summing to 25 s.", "r²SCAN relaxation (6 atoms, 720 k-points, 6 steps): 12 s on 4 vCPUs (AMD EPYC).", "r²SCAN relaxation (6 atoms, 1,728 k-points, 4 steps): 8 s on 16 vCPUs (AMD EPYC).", "r²SCAN single point with band energies (6 atoms, 864 k-points, bands at 645 k-points): 6 s on 16 vCPUs (AMD EPYC).", "Together these used 16 vCPU-minutes."]}}